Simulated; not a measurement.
{"formula": "Ag2Zn(CO3)2", "space_group": "C2/m", "property": "relaxed structure and formation energy", "method": {"name": "r²SCAN", "program": "dft", "known_error": "On oxides and halides in our tests, it missed measured formation enthalpies by 0.07 eV per atom and volumes by 1% on average. Its competing phases and elements may have used any of our builds. Put on one zero, their energies agreed within 0.13 meV per atom in nine of ten, but about one magnetic run in fifty ended in another state."}, "notes": ["The hull is built from a list of measured and predicted phases of these elements, in the same method. Most of those were relaxed by a learned potential and then loosely by DFT, which in a few left the potential's cell as it was.", "In our tests the cohesive energies of 22 transition metals missed by 0.4 eV per atom on average, and a compound carries its elements' errors in proportion.", "A label such as O1 counts that element's sites, in the structure's order.", "The formation energy is relative to fcc Ag, hcp Zn, graphite and O₂ molecules.", "Our list of phases has no other structure of this formula, so none was compared.", "r²SCAN puts Cu's and Ag's filled d levels too high, so such a compound's gap is typically 0.8 to 1.5 eV too narrow, and can close."], "structure": {"cell": {"a": 8.731, "b": 5.04, "c": 6.39, "beta": 119.42}, "sites": [["Ag", "4i", 0.1896, 0, 0.6374], ["Zn", "2a", 0, 0, 0], ["C", "4i", 0.4354, 0, 0.2215], ["O", "4i", 0.2798, 0, 0.1867], ["O", "8j", 0.0205, 0.2801, 0.2477]], "relaxed_in": "r²SCAN", "before_relaxation": {"source": "a calculated one from the Alexandria database", "space_group": "C2/m", "cell": {"a": 8.829, "b": 5.111, "c": 6.603, "beta": 119.3}, "sites": [["Ag", "4i", 0.1865, 0, 0.6382], ["Zn", "2a", 0, 0, 0], ["C", "4i", 0.4378, 0, 0.218], ["O", "4i", 0.2817, 0, 0.179], ["O", "8j", 0.0245, 0.2811, 0.2465]]}}, "values": {"formation_energy_eV_per_atom": -1.106, "energy_above_hull_meV_per_atom": 73, "cohesive_energy_eV_per_atom": 4.7, "band_gap_eV": 1.83, "gap_is_direct": false, "least_direct_gap_eV": 2.27, "density_g_per_cm3": 5.44, "volume_Å3_per_atom": 11.13, "magnetic_order": "none", "dimensions_of_bonding": 3, "is_polar": false, "nearest_neighbours_Å": {"C–O": 1.26, "Zn–O": 2.06, "Ag–O": 2.52}, "neighbours": {"Ag": "8 O at 2.52 to 2.72 Å and 1 Ag at 2.89 Å [1 more O at 3.20 Å]", "Zn": "6 O (4 at 2.06 and 2 at 2.13 Å) [ZnO₆ octahedron, angles 86 to 94°]", "C": "3 O (1 at 1.26 and 2 at 1.30 Å)", "O1": "1 C at 1.26 Å, 1 Zn at 2.13 Å (C–O–Zn 160°) and 2 Ag at 2.72 Å", "O2": "1 C at 1.30 Å, 1 Zn at 2.06 Å (C–O–Zn 131°) and 3 Ag (1 at 2.52, 1 at 2.60 and 1 at 2.69 Å)"}, "shortest_distances_of_other_pairs_Å": {"Ag–C": 2.94, "Ag–Zn": 3.45}, "lowest_mixture_of_other_formulas": [{"formula": "Ag2CO3", "space_group": "P2_1/m", "share_of_atoms": 0.545, "formation_energy_eV_per_atom": -0.85, "structure_is_from": "the Materials Project"}, {"formula": "ZnCO3", "space_group": "R-3c", "share_of_atoms": 0.455, "formation_energy_eV_per_atom": -1.574, "structure_is_from": "the Materials Project"}], "energy_above_that_mixture_meV_per_atom": 73}, "notes_on_the_results": {"notes": ["DFT reaches this structure both by itself and after a learned potential has taken the relaxation's first steps. No distortion of lower symmetry was looked for, except any that an order of spins or orbitals brings, so the crystal may be unstable against one.", "Through its 8 O, Ag shares a face with 1 Ag, edges with 2 Ag, 4 Zn and 3 C, and corners with 6 Ag and 2 C. Through its 6 O, Zn shares edges with 8 Ag, and corners with 6 C. Through its 3 O, C shares edges with 3 Ag, and corners with 2 Ag and 3 Zn.", "No moments survive from a start with parallel spins.", "The band gap is indirect, from the zone-boundary point k = (1, 0, −0.5) to Γ. The least direct gap lies at Γ. Here k is in the reciprocal axes of the conventional cell."]}, "run_times": {"relaxation_and_ground_state": ["The learned potential PET-MAD, first guess at the structure, which DFT may not use (11 atoms): 14 s on 4 vCPUs (AMD EPYC).", "r²SCAN single point, 3 runs (11 atoms): from 13 s (72 k-points, spin-polarised) to 14 s (75 k-points, spin-polarised) on 4 vCPUs (AMD EPYC), summing to 40 s.", "r²SCAN relaxation, 2 runs (11 atoms): 13 s (48 k-points, 8 steps) and 23 s (72 k-points, 11 steps) on 4 vCPUs (AMD EPYC).", "r²SCAN single point with band energies, 2 runs (11 atoms, 72 k-points): 10 s (bands at 21 k-points) and 19 s (bands at 150 k-points) on 4 vCPUs (AMD EPYC).", "Together these used 7.9 vCPU-minutes."]}}